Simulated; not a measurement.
{"formula": "CsBH4", "space_group": "P4_2/nmc", "property": "relaxed structure and formation energy", "method": {"name": "r²SCAN", "program": "dft", "known_error": "On compounds other than oxides and halides in our tests, it missed measured formation enthalpies by 0.06 eV per atom and volumes by 1.6% on average. Its competing phases and elements may have used any of our builds. Put on one zero, their energies agreed within 0.13 meV per atom in nine of ten, but about one magnetic run in fifty ended in another state."}, "notes": ["A learned potential took the relaxation's first steps, and DFT finished it. No distortion of lower symmetry was looked for, except any that an order of spins or orbitals brings, so the crystal may be unstable against one.", "The hull is built from a list of measured and predicted phases of these elements, in the same method. Most of those were relaxed by a learned potential and then loosely by DFT, which in a few left the potential's cell as it was.", "The formation energy leaves out zero-point energy, which matters with so much hydrogen.", "The formation energy is relative to bcc Cs, α-rhombohedral B and H₂ molecules.", "The gap in r²SCAN is typically 20 to 30% too narrow, by our tests."], "values": {"formation_energy_eV_per_atom": -0.461, "energy_above_hull_meV_per_atom": 0, "cohesive_energy_eV_per_atom": 3.16, "band_gap_eV": 6.1, "gap_is_direct": true, "least_direct_gap_eV": 6.1, "density_g_per_cm3": 2.49, "volume_Å3_per_atom": 16.43, "magnetic_order": "none", "dimensions_of_bonding": 3, "is_polar": false, "nearest_neighbours_Å": {"B–H": 1.23, "Cs–H": 3.12}, "neighbours": {"Cs": "12 H at 3.12 Å", "B": "4 H at 1.23 Å", "H": "1 B at 1.23 Å and 3 Cs at 3.12 Å"}, "lowest_mixture_of_other_formulas": [{"formula": "Cs3(BH4)2", "space_group": "R-3m", "share_of_atoms": 0.677, "formation_energy_eV_per_atom": -0.415, "structure_is_from": "Alexandria"}, {"formula": "H2", "share_of_atoms": 0.188}, {"formula": "Cs2B12H12", "space_group": "Fm-3", "share_of_atoms": 0.135, "formation_energy_eV_per_atom": -0.427, "structure_is_from": "the Materials Project"}], "energy_above_that_mixture_meV_per_atom": -122}, "measured": ["Measured on CsBH4 (Fm-3m): density 2.4 g/cm³.", "Measured on CsBH4 (phase not stated): density 2.404 g/cm³ (cubic).", "Measured on CsBH4 (cubic, Fm-3m): density 2.404 g/cm³.", "Measured on CsBH4 (Fm-3m): formation enthalpy -264 kJ/mol (298 K).", "Measured on CsBH4 (Fm-3m): formation enthalpy -264 kJ/mol, or -0.456 eV/atom (298 K)."], "structure": {"origin_choice": 2, "cell": {"a": 5.187, "c": 7.329}, "sites": [["Cs", "2a", 0.75, 0.25, 0.75], ["B", "2b", 0.75, 0.25, 0.25], ["H", "8g", 0.25, 0.5569, 0.6534]], "relaxed_in": "r²SCAN", "before_relaxation": {"source": "a calculated one from the Open Quantum Materials Database", "space_group": "P4_2/nmc", "origin_choice": 2, "cell": {"a": 5.131, "c": 7.242}, "sites": [["Cs", "2a", 0.75, 0.25, 0.75], ["B", "2b", 0.75, 0.25, 0.25], ["H", "8g", 0.25, 0.554, 0.6521]]}}, "notes_on_the_results": {"notes": ["Another structure of this formula, one built by analogy with a form of NaBH₄, in space group Pnma, is level with the crystal, and has nearly the same volume.", "The relaxed crystal is itself among the listed phases, one built by analogy with a form of NaBH₄.", "No moments survive from a start with parallel spins.", "The band gap is direct, at a point near k = (0, 0, 0.17). The valence bands are as high at Γ, to within 0.01 eV. The conduction bands are as low at M, to within 0.01 eV. Here k is in the reciprocal axes of the conventional cell."]}, "run_times": {"relaxation_and_ground_state": ["The learned potential PET-MAD, first guess at the structure, which DFT may not use (12 atoms): 17 s on 4 vCPUs (AMD EPYC).", "r²SCAN single point, 2 runs (12 atoms): 7 s (245 k-points) and 8 s (64 k-points, spin-polarised) on 4 vCPUs (Intel Xeon).", "r²SCAN relaxation (12 atoms, 64 k-points, 4 steps): 8 s on 4 vCPUs (Intel Xeon).", "r²SCAN single point with band energies, 3 runs (12 atoms, 54 k-points): from 5 s (bands at 6 k-points) to 8 s (bands at 40 k-points) on 4 vCPUs (Intel Xeon), summing to 19 s.", "Together these used 3.9 vCPU-minutes."]}}